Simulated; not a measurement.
{"formula": "Sr2HfIrO6", "space_group": "Fm-3m", "property": "magnetic moments under pressure", "method": {"name": "r²SCAN, from cells of slightly less and more volume with the shape and atoms relaxed, at 0 K", "program": "The DFT code (and the DFT code for the ground state's spin–orbit coupling)", "known_error": "In our tests of r²SCAN on three strongly magnetic metals, the net moment's fall with pressure was within 12% of the measured one in two of them, but three times too small in YFe₂, and in 29 crystals whose d ln m/d ln V was 1 or more, another meta-GGA found no magnetic order in half, and typically differed by a factor of two in the rest."}, "notes": ["The values leave out spin–orbit coupling.", "The remaining notes are on the crystal's structure and ground state.", "Without a U, r²SCAN can turn an insulating oxide or halide with moments into a metal.", "The magnetic orders were compared without spin–orbit coupling, which is strong on Ir, and can change which is lowest.", "r²SCAN can give a metal moments that are too large, or that the real one lacks, and can choose the wrong order."], "caution": "The crystal's structure or ground state is in some doubt; see the notes after the results.", "structure": {"cell": {"a": 8.049}, "sites": [["Sr", "8c", 0.25, 0.25, 0.25], ["Hf", "4a", 0, 0, 0], ["Ir", "4b", 0.5, 0.5, 0.5], ["O", "24e", 0.2536, 0, 0]], "relaxed_in": "r²SCAN", "starting_structure": "a calculated one from the Alexandria database"}, "values": {"log_moment_slope_with_log_volume": null, "hydrostatic_bulk_modulus_GPa": 189}, "ground_state": {"method": "r²SCAN", "program": "The DFT code, and the DFT code for spin–orbit coupling, in r²SCAN's locally collinear form", "energy_above_hull_meV_per_atom": 14, "magnetic_order": "ferromagnetic"}, "notes_on_the_results": {"notes": ["With 2% less and more volume (steps of 0.02 in ln V), and the shape and atoms relaxed, in the same magnetic order, the pressure changes by +3.95 and −3.61 GPa, which is a bulk modulus of 189 GPa.", "The remaining notes are on the crystal's structure and ground state.", "The Ir ions lie on a symmetry axis and, by a rough count from the net moment, may have their d level partly filled. Uniform strains that split it led to no clearly lower state, but no run started from a Jahn–Teller distortion that alternates from ion to ion. So r²SCAN could have missed a gap that needs such a distortion, or an order of the orbitals or charges.", "Spin–orbit coupling takes the ground state's density of states at the Fermi level from 0.31 to 0.23 per eV per atom.", "Spin–orbit coupling takes the ground state's largest spin moment from 0.46 to 0.24 μB.", "The run with the coupling was started afresh, and also from larger moments. The starts ended within 0.1 meV per atom of each other, and the first is given.", "With spin–orbit coupling, Ir's spin density can point many ways within each atom, and r²SCAN has no unique form for that. The run with it takes the locally collinear form, which follows the spin's direction at each point. The gap and Ir's spin can depend strongly on that choice, and on the code. The projected form, which is the DFT code's default and takes only the spin along one axis, tends to give narrower gaps, and the multicollinear form wider ones. None is known to be the most accurate."]}, "run_times": {"this_property": ["r²SCAN relaxation in a fixed cell, 3 runs (10 atoms, 9×9×9 k-mesh, spin-polarised): from 8 s (1 step) to 11 s (2 steps) on 16 vCPUs (Intel Xeon), summing to 29 s."]}}